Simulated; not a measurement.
{"formula": "Y2IrO6", "space_group": "P2_1/c", "property": "band gap", "method": {"name": "HSE06, without phonons or spin–orbit coupling", "program": "dft", "known_error": "In our one test on a magnet of a 4d or 5d metal HSE06's gap was about 2 eV wider than the measured one, and in 44 magnetic insulators of 3d metals it missed by 0.7 eV on average."}, "notes": ["Spin–orbit coupling, which is left out, may change this gap.", "Coordinates of k are in the reciprocal axes of the conventional cell.", "The remaining notes are on the crystal's structure and ground state.", "The magnetic orders were compared without spin–orbit coupling, which is strong on Ir, and can change which is lowest.", "r²SCAN can choose the wrong magnetic order, or give one to a crystal that really has none."], "values": {"band_gap_eV": 1.83, "gap_type": "indirect, but nearly direct", "valence_top_at": "zone-boundary point k = (0.5, 0, −0.5)", "conduction_bottom_at": "zone-boundary point k = (0, 0, 0.5)", "least_direct_gap_eV": 1.85, "least_direct_gap_at": "zone-boundary point k = (0, 0, 0.5)", "band_gap_with_spin_orbit_eV": null}, "structure": {"cell": {"a": 5.304, "b": 5.824, "c": 8.869, "beta": 121.13}, "sites": [["Y", "4e", 0.2963, 0.0884, 0.7573], ["Ir", "2a", 0, 0, 0], ["O", "4e", 0.0809, 0.0678, 0.2321], ["O", "4e", 0.2326, 0.7229, 0.0841], ["O", "4e", 0.3506, 0.1664, 0.0524]], "relaxed_in": "r²SCAN", "starting_structure": "a calculated one from the Alexandria database"}, "ground_state": {"method": "r²SCAN", "program": "dft", "energy_above_hull_meV_per_atom": 38, "band_gap_eV": 0.66, "band_gap_with_spin_orbit_eV": 0.57, "magnetic_order": "antiferromagnetic"}, "notes_on_the_results": {"notes": ["HSE06 with spin–orbit coupling isn't set up here for magnets. The change that the coupling makes in r²SCAN would leave a gap of 1.74 eV, but what it does to this partly filled shell there needn't hold in HSE06."]}, "run_times": {"this_property": ["HSE06 single point with band energies (18 atoms, 36 k-points, bands at 5 k-points, spin-polarised): 39 s on 16 vCPUs (AMD EPYC)."]}}